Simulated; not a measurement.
{"formula": "Na4HgP2", "space_group": "R-3m", "property": "point defect", "of": {"defect": "Na on Hg's site"}, "method": {"name": "DD-RSH-CAM supercell at one k-point, with the atoms held where r²SCAN+rVV10 left them after a search in PBEsol, and corrected for its size", "program": "VASP 6.6.1, with our DFT code for the band gap and the permittivities, our DFT code for the step to the valence-band top, and pydefect 0.10.1 for the correction", "known_error": "This sort of defect wasn't checked systematically, but donors' levels deeper than 0.1 eV were 0.4 eV from measured ones on average, and anion vacancies' 0.2 eV. Any check of this hybrid's levels against measurement, here or in the notes, used r²SCAN's step from the supercell's highest filled level to the valence-band top. None was repeated with the hybrid's own step, which is used here. That step is calculated in our DFT code, and is taken to be the same in VASP."}, "notes": ["Charges from +1 to −1 were calculated, in a supercell of 56 atoms whose images lie 9.9 Å apart. There, at one mean-value k-point, away from Γ, VASP relaxed six defect structures with PBEsol, and then, with r²SCAN+rVV10, the best at each charge that the defect held. A relaxation stops, often at its first step in the second functional, once it is predicted to gain under 4 meV more in the first or 8 meV in the second, and that gain is counted. One that runs out of steps may have up to 50 meV left. The size correction (after Kumagai and Oba) uses a static permittivity of 6.9 to 11.9 by axis.", "Only the nearest neighbours are listed, so longer bonds may be left out.", "The remaining notes are on the crystal's structure and ground state.", "Without spin–orbit coupling, a narrow gap in r²SCAN+rVV10 of a compound of Sb, Te, Hg or Tl can be too wide as well as too narrow."], "structure": {"cell": {"a": 4.949, "c": 25.442}, "sites": [["Na", "6c", 0, 0, 0.2066], ["Na", "6c", 0, 0, 0.4019], ["Hg", "3a", 0, 0, 0], ["P", "6c", 0, 0, 0.0937]], "relaxed_in": "r²SCAN+rVV10", "starting_structure": "a measured one from the Crystallography Open Database"}, "values": {"host_band_gap_eV": 2.11, "stable_charges": [0, -1], "further_charges_may_be_stable": true, "transition_levels": [{"charges": "0/-1", "above_valence_band_eV": 0.65, "below_conduction_band_eV": 1.47}]}, "ground_state": {"method": "r²SCAN+rVV10", "program": "our DFT code", "energy_above_hull_meV_per_atom": 0, "magnetic_order": "none"}, "notes_on_the_results": {"notes": ["VASP then ran DD-RSH-CAM on three of the defect's structures and on the perfect cell, with the atoms held. Those are the states that were stable in r²SCAN or might become so, and the hybrid hasn't tested any other charge. The valence-band top is the perfect cell's highest level, moved by DD-RSH-CAM's own step from its k-point to the true top, and the gap of 2.1 eV is DD-RSH-CAM's by our DFT code. These values leave out spin–orbit coupling, which narrows the ground state's gap by 0.06 eV. The step from the perfect cell's highest filled level to the valence-band top is 0.18 eV, by two DD-RSH-CAM runs in our DFT code on r²SCAN+rVV10's structures: the perfect supercell at its one k-point, and the crystal's own cell on a k-mesh. Having only one k-point shifts that level, usually downwards through the exact exchange, and counting the step from it cancels that error. DD-RSH-CAM's share of exact exchange falls from 100% at short range to 19% at long range, which is the inverse of the crystal's electronic permittivity, and is half way between at 0.5 Å.", "As the Fermi level rises through the gap, the defect's charge goes from 0 to −1. (0/−1) lies 0.65 eV above the valence-band top and 1.47 eV below the conduction-band bottom. No positive state was found to be stable in the gap (but no starting structure put a second hole into the first one's distortion).", "Counting from the valence-band top, the study from r²SCAN+rVV10's energies, in HSE06's gap of 1.6 eV, has (0/−1) at 0.66 eV. That puts (0/−1) 0.92 eV below HSE06's conduction-band bottom. That study's energy at a charge of 0 isn't plain r²SCAN's, whose self-interaction tends to spread a carrier. The trapped hole's energy is taken from its orbital, as calculated in the same structure without that carrier.", "At a charge of −1, it has 2 P at 2.59 Å, where Hg had 2 P at 2.38 Å. At a charge of 0, with one unpaired electron and 63% of the atoms' spin on one P, it has 2 P at 2.56 to 2.61 Å, where Hg had 2 P at 2.38 Å.", "With self-interaction taken out, the study in r²SCAN traps a hole 0.66 eV from the valence-band top, at a charge of 0. Methods can differ by half an eV or more on such a carrier, even on one structure."]}, "run_times": {"this_property": ["Our DFT code, r²SCAN DFPT permittivity and Born charges with their ground state (7 atoms, 196 k-points, further k-points of its own for the field's response): 16 s on 16 vCPUs (AMD EPYC).", "Our DFT code, RPA@r²SCAN dielectric matrix at one q-point with its ground state (7 atoms, 4 k-points, 751 empty bands, 150 eV screening cutoff): 17 s on 16 vCPUs (Intel Xeon).", "Our DFT code, DD-RSH-CAM single point (7 atoms, 108 k-points): 37 s on 16 vCPUs (Intel Xeon).", "Our DFT code, DD-RSH-CAM's screened stand-in single point with band energies (7 atoms, 108 k-points, bands at 3 k-points): 26 s on 16 vCPUs (AMD EPYC).", "Our DFT code, r²SCAN single point, 2 runs (7 atoms): 5 s (50 k-points) and 8 s (256 k-points) on 4 vCPUs (AMD EPYC).", "Our DFT code, r²SCAN single point with band energies, 4 runs (7 atoms, 50 k-points): from 6 s (bands at 19 k-points) to 8 s (bands at 56 k-points) on 4 vCPUs (AMD EPYC), summing to 28 s.", "Our DFT code, HSE06 single point with band energies (7 atoms, 108 k-points, bands at 3 k-points): 36 s on 16 vCPUs (Intel Xeon).", "Our DFT code, r²SCAN single point with band energies (7 atoms, 108 k-points, bands at 4 k-points): 7 s on 4 vCPUs (Intel Xeon).", "Our DFT code, r²SCAN DFPT Γ-point phonons, permittivity and Born charges with their ground state (7 atoms, 108 k-points, further k-points of its own for the field's response): 50 s on 16 vCPUs (Intel Xeon).", "pydefect, finite-size charge corrections, 10 runs: 2 to 3 s each on 4 vCPUs, summing to 24 s.", "Our DFT code, DD-RSH-CAM single point of the perfect supercell for the step to the valence-band top (56 atoms, 1 k-point): 11 s on 16 vCPUs (Intel Xeon).", "Our DFT code, DD-RSH-CAM single point with band edges for the step to the valence-band top (7 atoms, 108 k-points): 21 s on 16 vCPUs (Intel Xeon).", "Its runs, timed or not, include those on the perfect crystal, and the semilocal search for the defect's structures."]}}